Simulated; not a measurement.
{"formula": "LaSe2F", "space_group": "P-1", "property": "effective masses", "method": {"name": "r²SCAN without spin–orbit coupling or phonons, as the bare bands' conductivity masses, averaged over each edge's carriers at 300 K", "program": "The DFT code and BoltzTraP2 26.3.1", "known_error": "In our tests against HSE06 with spin–orbit coupling, r²SCAN's mean masses were 8% off for the electrons of 12 semiconductors and 13% off for the holes of nine, which were mostly too light."}, "notes": ["A carrier's mass is the harmonic mean over directions.", "The distance to the next band is the least at one k-point, among the states within 0.1 eV of the edge.", "Coordinates of k are in the reciprocal axes of the conventional cell.", "The remaining notes are on the crystal's structure and ground state.", "The gap in r²SCAN is typically 20 to 30% too narrow, by our tests."], "structure": {"cell": {"a": 4.219, "b": 5.843, "c": 8.449, "alpha": 94.98, "beta": 97.52, "gamma": 110.47}, "sites": [["La", "2i", 0.2049, 0.0214, 0.2928], ["Se", "2i", 0.0732, 0.5409, 0.6457], ["Se", "2i", 0.4815, 0.1938, 0.9745], ["F", "2i", 0.315, 0.085, 0.5815]], "relaxed_in": "r²SCAN", "starting_structure": "a calculated one from the Alexandria database"}, "values": {"electron_mass_mₑ": 0.52, "electron_masses_by_direction_mₑ": {"at 2° from b": 0.2, "at 15° from the normal to the ab plane": 2.0, "at 24° from the normal to the bc plane": 7.4}, "electron_density_of_states_mass_mₑ": 1.3, "effective_density_of_conduction_states_at_300_K_per_cm3": 3.8e+19, "conduction_bottom_at": "zone-boundary point k = (0.5, −0.5, 0)", "distance_to_the_next_conduction_band_eV": 0.92, "hole_mass_mₑ": 1.7, "hole_masses_by_direction_mₑ": {"at 5° from a": 0.88, "at 14° from the normal to the ac plane": 2.4, "at 14° from c": 5.5}, "hole_density_of_states_mass_mₑ": 1.8, "effective_density_of_valence_states_at_300_K_per_cm3": 6.3e+19, "valence_top_at": "zone-boundary point k = (0, 0.5, −0.5)", "distance_to_the_next_valence_band_eV": 0.51}, "ground_state": {"method": "r²SCAN", "program": "dft", "energy_above_hull_meV_per_atom": 67, "magnetic_order": "none"}, "run_times": {"this_property": ["r²SCAN single point with band energies, 5 runs (8 atoms, 56 k-points): from 9 s (bands at 141 k-points) to 25 s (bands at 320 k-points) on 16 vCPUs (AMD EPYC), summing to 64 s.", "BoltzTraP2, band interpolation and Boltzmann transport (8 atoms, 3 bands, 660 irreducible k-points): 7 s on 4 vCPUs (AMD EPYC).", "Together these used 18 vCPU-minutes."]}}